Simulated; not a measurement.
{"formula": "Ti2VAuC", "space_group": "P4/mmm", "property": "magnetocrystalline anisotropy and orbital moments", "method": {"name": "r²SCAN with spin–orbit coupling, in the projected form, by second variation, summed by tetrahedra", "program": "dft", "known_error": "On 20 ferromagnetic metals in our tests, given their measured structures and orders, it had the measured easy direction for 16 and the anisotropy constant within a factor of two for 10, but another order can reverse its sign. r²SCAN has no unique form for spins that can tilt. On 60 random magnets with small cells, in the DFT code but with smearing, older PAW data and coarser k-meshes, the spin–orbit part in its multicollinear form, which we trust less, differed from the projected form's by a median of 21%, and had the other sign for 6. In the projected form, second variation came within 10% of self-consistent runs for 56 of the 58 of those that had both."}, "notes": ["With so heavy an element, second variation can be a third off a self-consistent result.", "The anisotropy is for 0 K, and includes the dipolar energy. We haven't tested the orbital moments against measurements.", "The remaining notes are on the crystal's structure and ground state.", "r²SCAN can give a metal moments that are too large, or that the real one lacks, and can choose the wrong order."], "structure": {"cell": {"a": 4.186, "c": 3.986}, "sites": [["Ti", "2e", 0, 0.5, 0.5], ["V", "1a", 0, 0, 0], ["Au", "1c", 0.5, 0.5, 0], ["C", "1b", 0, 0, 0.5]], "relaxed_in": "r²SCAN", "starting_structure": "a calculated one from the Alexandria database"}, "values": {"anisotropy_constant_MJ_per_m3": 0.5, "anisotropy_energy_meV_per_magnetic_atom": 0.22, "easy_axis": "c", "hard_axis": "a", "direction_is_clear_of_the_k_point_error": true, "orbital_moments_μB": {"spins along c": {"V": -0.01}, "spins along b": {"V": -0.032}}}, "ground_state": {"method": "r²SCAN", "program": "dft", "energy_above_hull_meV_per_atom": 0, "magnetic_order": "antiferromagnetic"}, "notes_on_the_results": {"notes": ["In the calculated order, spins are opposed in all of the V–V pairs at 3.99 Å and in half at 4.19 Å. The real crystal's pattern can be another.", "Spin–orbit coupling is added to the collinear state by second variation. In r²SCAN the spin moments within atomic spheres are V ±1.10 μB.", "The easiest direction is c. Spins along b cost 0.218 meV per magnetic atom more, and along a, the hardest, 0.322. The barrier between the first two is K = 0.50 MJ/m³, to within about 0.06 from the k-points and how they are summed. The order has less symmetry than the crystal, and this is for the domain whose spins are reversed by the shortest step along b and kept by that along a.", "In meV per magnetic atom, the energy along b less that along c is made of +0.168 from spin–orbit coupling in second variation with smearing, +0.049 from removing the smearing and +0.001 from the dipolar fields between the atoms (without a sample's shape). Half the change in each element's spin–orbit energy is Ti −0.008, V −0.016, Au +0.182, C +0.000. That splits what two elements cause together equally between them, and would add up to the first part if second order were exact.", "Orbital moments are means over a site's atoms, projected on orthogonalised (Löwdin) atomic orbitals, in second variation, and positive where parallel to the atom's spin.", "The dipolar part is summed over the spin density of the run without spin–orbit coupling. It leaves out each atom's field on itself, taking an atom to be all the points that lie nearest to it. With touching spheres as the atoms, it would be −0.006 meV per magnetic atom, in place of +0.001.", "In its projected form, r²SCAN sees the spin density only along the direction that is being tested, so a tilt of the spins away from that direction has no exchange field.", "The finest k-mesh has 3,528 points. The directions' energies are summed on it by tetrahedra, which have no smearing but converge more slowly with the k-mesh. The density, the spin and orbital moments and the elements' shares have a Gaussian smearing of 0.1 eV. The PAW data and the cutoff, of 462 eV, are the defaults of the DFT code."]}, "run_times": {"this_property": ["r²SCAN single point (10 atoms, 441 k-points, spin-polarised): 17 s on 4 vCPUs (AMD EPYC).", "NumPy and SciPy, dipolar sum over the spin density: 3 s on 4 vCPUs (AMD EPYC).", "r²SCAN single point with force-theorem magnetic anisotropy, continued from the converged state (10 atoms, 441 k-points, 3,528-point k-mesh for the non-self-consistent bands, spin-polarised): 3.0 min on 4 vCPUs (AMD EPYC).", "Together these used 14 vCPU-minutes."]}}